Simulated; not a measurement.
{"material": "amorphous MgAl₂O₄", "defect": "H in place of O", "method": "These results are calculated by density functional theory, in the hybrid HSE06 unless a key names another functional. The film is modelled by 6 periodic cells, with no surface, which were chosen from 8 for a low energy and a wide gap. First the learned potential PET-MAD-S 1.6 quenched them from the melt at about 60 K/ps, with springs to keep hot anions from pairing. r²SCAN then aged each by keeping whichever of over 100 local disturbances lowered it, and r²SCAN+rVV10 relaxed it to zero stress. Plain r²SCAN then relaxed its atoms once more. Each site is a random O atom of a cell. The film only relaxes about the defect, and isn't melted or annealed with it, so an impurity that was there during growth may be bonded otherwise. Our plane-wave PAW DFT code relaxed each charge at fixed volume and spin, first in r²SCAN (500 eV) from distorted starts and from the neighbouring charges' structures, and then in HSE06 (450 eV) from the best of those, at the k-point (¼, ¼, ¼), with Γ too for the band edges. Spin–orbit coupling and zero-point motion are left out. Charged cells have Kumagai and Oba's correction, and vertical levels that of Gake et al., both in our own code, with the film's dielectric constants from perturbation theory in r²SCAN, at Γ in one to three of its cells.", "known_error": "In our tests, mostly on vacancies, H and main-group guests in oxides and nitrides, a site's thermodynamic level in HSE06 moved by 0.05 eV in VASP at the same structures (root mean square), by 0.2 in a cell four times as large, and by 0.2 with 60% more starts, which moved a mean of six sites by 0.1. Most hardly moved, and a few by 1 eV or more. Those starts moved HSE06's vertical levels by 0.4 eV, and formation energies in both HSE06 and r²SCAN by 0.2, apart from two sites in Si₃N₄. Where we compared them, HSE06's gaps of such cells lay from about 1.5 eV under measured ones (SiO₂ and AlN) to about 1 over (Nb₂O₅), so whether a level near an edge is in a real film's gap isn't settled.", "check_against_measurements": "In HSE06, eleven vertical levels in amorphous oxides were 0.9 eV from measured absorption, photoemission and detrapping energies (root mean square), which misses our bar of 0.6, though an absorption also has the attraction that these leave out. The error in a change was 1.2 eV, against 2.1 for predicting none. HSE06's thermodynamic levels in two silicate glasses failed against redox potentials in melts: under 80% of pairs were in order, and changes were worse than predicting none. A melt compensates each charge and these cells don't, and the errors follow the defect's charge, by about 1 eV for each unit.", "definitions": "A level is the Fermi level at which two relaxed charges are equal in energy, whatever barrier lies between them. A vertical level keeps the atoms of its first charge, and has no attraction between electron and hole. Each method's edges are its own highest filled and lowest empty levels of the same cell with nothing added. They can be tail states, and they and the film's own traps can lie on the miscoordinated atoms that a fast quench leaves. U is the level at which a charge gains an electron less that at which it loses one. It is given only at sites where every carrier is on or beside the defect, so its mean needn't be the difference of the mean levels. A carrier counts as spread if under about half of it lies in a sphere of 15 atoms' volume. So small a cell can't hold a shallow, hydrogen-like state. A state with no unpaired electron is spin-restricted. Each method has its own state of each charge, which is the lowest that it found, except that one with a spread carrier has to be 0.7 eV lower to count, and one with a carrier trapped elsewhere 0.5 eV. Charges that weren't tried can be lower, as the film itself can trap further carriers. A bond is any contact within 0.45 Å of the covalent radii's sum that no third atom bridges at over 80°. Formation energies have the Fermi level at the method's own valence edge, and exchange atoms with H₂ molecules and O₂ molecules. They leave out what the glass itself gained, where undoing the defect shows a gain. An atom's spin or share is that in its Voronoi cell.", "charges_tried": ["+1", "0", "−1"], "site": "6 of 6", "place_angstrom": [5.79, 2.13, 7.78], "bonds_of_the_O_that_was_there_in_r2scan": "Al at 1.80, Al at 1.82, Mg at 2.03 Å", "the_host_cells_atoms_by_number_of_bonds_in_r2scan": {"Al": {"4": 23, "5": 6, "6": 1}, "Mg": {"4": 3, "5": 10, "6": 2}, "O": {"2": 1, "3": 36, "4": 23}}, "structure_before_relaxing_made_from_the_r2scan_host": {"lattice_angstrom": [[10.777, 0.455, 0.009], [0.46, 10.719, 0.26], [0.009, 0.255, 10.437]], "positions_angstrom": {"Al1": [5.58, 5.84, 9.17], "Al2": [3.42, 5.68, 2.55], "Al3": [3.19, 7.6, 10.4], "Al4": [10.91, 7.43, 4.45], "Al5": [8.45, 6.9, 9.33], "Al6": [9.54, 1.16, 0.2], "Al7": [2.92, 4.73, 9.94], "Al8": [7.82, 10.44, 2.09], "Al9": [3.44, 0.63, 5.79], "Al10": [1.06, 5.34, 6.93], "Al11": [5.1, 0.59, 8.4], "Al12": [5.46, 10.96, 3.28], "Al13": [1.21, 2.28, 7.05], "Al14": [6.69, 5.85, 2.71], "Al15": [5.14, 2.85, 4.36], "Al16": [1.05, 9.65, 5.52], "Al17": [4.01, 3.77, 7.15], "Al18": [10.53, 1.83, 4.26], "Al19": [8.96, 7.82, 1.98], "Al20": [1.14, 8.8, 1.33], "Al21": [8.56, 9.92, 9.48], "Al22": [2.88, 5.2, 4.97], "Al23": [10.39, 8.37, 7.39], "Al24": [2.62, 1.91, 9.52], "Al25": [9.21, 4.4, 7.42], "Al26": [1.63, 0.43, 1.91], "Al27": [6.62, 8.29, 3.85], "Al28": [11.25, 3.87, 10.9], "Al29": [7.09, 1.99, 6.51], "Al30": [5.28, 3.91, 1.31], "Mg31": [6.42, 8.4, 0.44], "Mg32": [6.76, 9.64, 7.0], "Mg33": [8.61, 10.13, 4.85], "Mg34": [3.24, 8.6, 4.04], "Mg35": [9.54, 4.7, 3.35], "Mg36": [6.44, 4.97, 5.8], "Mg37": [7.59, 2.41, 3.0], "Mg38": [1.14, 10.15, 9.04], "Mg39": [9.51, 1.0, 7.07], "Mg40": [8.37, 6.99, 5.31], "Mg41": [8.75, 4.52, 0.59], "Mg42": [4.3, 10.02, 1.06], "Mg43": [0.45, 5.89, 0.9], "Mg44": [6.89, 3.56, 8.7], "Mg45": [2.75, 2.63, 2.42], "O46": [10.46, 10.87, 4.7], "O47": [2.54, 9.39, 2.22], "O48": [1.3, 1.29, 8.51], "O49": [1.77, 8.66, 10.11], "O50": [1.33, 8.23, 4.53], "O51": [3.48, 6.61, 4.06], "O52": [3.31, 3.4, 8.81], "O53": [2.79, 4.26, 3.44], "O54": [5.02, 10.57, 7.17], "O55": [6.17, 4.46, 10.26], "O56": [7.74, 4.51, 2.29], "O57": [11.22, 9.96, 7.28], "O58": [10.61, 4.61, 1.73], "O59": [6.79, 0.56, 3.42], "O60": [9.0, 8.45, 8.53], "O61": [0.23, 3.79, 7.29], "O62": [2.77, 5.04, 6.8], "O63": [7.05, 7.43, 2.1], "O64": [9.5, 6.68, 3.57], "O65": [8.37, 9.09, 3.19], "O66": [1.2, 4.74, 10.0], "O67": [4.53, 8.32, 0.25], "O68": [2.71, 10.2, 5.5], "O69": [9.26, 2.89, 3.88], "O70": [8.2, 11.1, 6.63], "O71": [6.72, 2.97, 5.14], "O72": [2.91, 2.23, 6.52], "O73": [7.25, 8.64, 5.49], "O74": [3.59, 3.76, 0.94], "O75": [3.87, 0.73, 9.61], "O76": [3.85, 6.18, 9.47], "O77": [6.9, 10.19, 9.01], "O78": [8.41, 9.19, 0.7], "O79": [9.37, 0.44, 9.09], "O80": [1.0, 5.57, 5.15], "O81": [8.39, 5.31, 6.21], "O82": [0.62, 10.52, 1.11], "O83": [8.37, 2.8, 7.48], "O84": [9.88, 8.12, 5.76], "O85": [5.13, 9.24, 3.8], "O86": [0.14, 1.45, 6.0], "O87": [4.4, 1.28, 4.47], "O88": [6.14, 10.24, 1.61], "O89": [1.12, 1.51, 3.17], "O90": [9.79, 3.11, 10.33], "O91": [4.51, 4.16, 5.38], "O92": [5.55, 2.85, 2.65], "O93": [8.17, 1.18, 1.26], "O94": [6.62, 6.41, 4.37], "O95": [2.45, 6.37, 1.26], "O96": [9.14, 6.56, 0.51], "O97": [6.7, 7.16, 9.39], "O98": [1.72, 1.91, 0.62], "O99": [0.48, 6.57, 7.94], "O100": [3.46, 0.77, 2.1], "O101": [5.12, 5.5, 2.06], "O102": [8.58, 5.16, 8.91], "O103": [5.59, 4.83, 7.69], "O104": [10.78, 8.09, 1.86], "H105": [5.79, 2.13, 7.78]}}, "gap_in_hse06_ev": 5.0, "gap_in_r2scan_ev": 3.91, "levels": [{"charges": "+1/0", "above_valence_edge_in_hse06_ev": 4.79, "below_conduction_edge_in_hse06_ev": 0.22, "above_valence_edge_in_r2scan_ev": 3.89, "notes_on_hse06": ["Here the spin changes on the atoms beside the H, and hardly on the H itself."]}, {"charges": "0/−1", "above_valence_edge_in_hse06_ev": 4.35, "below_conduction_edge_in_hse06_ev": 0.65, "above_valence_edge_in_r2scan_ev": 3.55, "notes_on_hse06": ["Here the spin changes on the atoms beside the H, and hardly on the H itself."]}, {"charges": "+1/−1", "above_valence_edge_in_hse06_ev": 4.57, "below_conduction_edge_in_hse06_ev": 0.43, "above_valence_edge_in_r2scan_ev": 3.72}], "vertical_levels": [{"from_charge": "0", "to_charge": "+1", "above_valence_edge_in_hse06_ev": 2.28, "below_conduction_edge_in_hse06_ev": 2.72}, {"from_charge": "0", "to_charge": "−1", "above_valence_edge_in_hse06_ev": 5.68, "below_conduction_edge_in_hse06_ev": -0.67, "notes_on_hse06": ["Here it lies within the conduction band."]}, {"from_charge": "−1", "to_charge": "0", "above_valence_edge_in_hse06_ev": 2.9, "below_conduction_edge_in_hse06_ev": 2.1}], "u_by_charge_in_hse06_ev": {"0": -0.44}, "states_in_hse06": [{"charge": "+1", "unpaired_electrons": 0, "lowest_of_the_charges_tried_at_fermi_levels": "below 4.57 eV", "formation_energy_in_hse06_ev": 1.31, "formation_energy_in_r2scan_ev": 2.35, "correction_included_in_hse06_ev": 0.1, "bonds_of_the_added_H": "Al at 1.64, Mg at 1.84 Å", "unpaired_electrons_tried_in_either_method": [0], "starts": {"HSE06": 1, "r²SCAN": 8}, "largest_force_ev_per_angstrom": 0.027, "relaxed_positions_of_atoms_that_moved_over_0.15_angstrom": {"Al4": [10.93, 7.53, 4.26], "Al9": [3.46, 0.79, 5.79], "Al10": [0.99, 5.38, 6.74], "Al11": [5.15, 0.6, 8.59], "Al17": [3.85, 3.93, 7.09], "Al29": [8.03, 2.36, 5.64], "Mg32": [6.86, 10.13, 6.79], "Mg33": [8.83, 10.04, 4.83], "Mg37": [7.5, 2.4, 2.8], "Mg39": [9.55, 1.01, 7.24], "O46": [10.66, 10.79, 4.55], "O50": [1.46, 8.18, 4.7], "O54": [5.16, 11.02, 7.19], "O62": [2.72, 5.22, 6.71], "O69": [9.1, 2.75, 4.2], "O70": [8.45, 11.35, 6.34], "O71": [6.66, 3.18, 5.05], "O72": [2.84, 2.37, 6.45], "O77": [6.98, 10.22, 8.88], "O80": [0.95, 5.57, 4.96], "O83": [8.47, 2.91, 7.31], "O84": [9.88, 8.25, 5.64], "O99": [0.29, 6.49, 7.79], "O104": [10.85, 8.06, 2.17], "H105": [5.88, 2.06, 8.7]}}, {"charge": "0", "unpaired_electrons": 1, "carriers": "on or beside the defect", "formation_energy_in_hse06_ev": 6.1, "formation_energy_in_r2scan_ev": 6.23, "bonds_of_the_added_H": "Al at 1.79, Mg at 2.02 Å", "atoms_with_most_spin": [{"atom": "Al11", "spin": 0.29, "from_the_added_atom_angstrom": 2.0, "bonds": "O at 1.75, O at 1.77, O at 1.79 Å"}, {"atom": "Mg44", "spin": 0.26, "from_the_added_atom_angstrom": 2.0, "bonds": "H at 2.02, O at 2.05, O at 2.07, O at 2.16 Å"}, {"atom": "H105", "spin": 0.14}], "unpaired_electrons_tried_in_either_method": [1], "starts": {"HSE06": 1, "r²SCAN": 13}, "largest_force_ev_per_angstrom": 0.029, "relaxed_positions_of_atoms_that_moved_over_0.15_angstrom": {"Al11": [5.19, 0.73, 8.49], "Al29": [8.04, 2.37, 5.63], "Mg32": [6.83, 10.1, 6.77], "Mg33": [8.82, 10.04, 4.83], "Mg37": [7.5, 2.41, 2.81], "Mg39": [9.51, 1.01, 7.25], "Mg43": [0.46, 5.84, 1.06], "Mg44": [6.63, 3.27, 8.53], "O46": [10.65, 10.79, 4.55], "O50": [1.45, 8.16, 4.68], "O52": [3.15, 3.42, 8.75], "O54": [5.09, 10.85, 7.18], "O69": [9.12, 2.75, 4.18], "O70": [8.43, 11.36, 6.32], "O71": [6.71, 3.19, 4.96], "O72": [2.76, 2.3, 6.41], "O77": [7.01, 10.29, 8.81], "O83": [8.39, 2.91, 7.33], "O102": [8.74, 5.29, 8.96], "O104": [10.83, 8.07, 2.12], "H105": [5.13, 2.47, 7.43]}}, {"charge": "−1", "unpaired_electrons": 0, "carriers": "on or beside the defect", "lowest_of_the_charges_tried_at_fermi_levels": "above 4.57 eV", "formation_energy_in_hse06_ev": 10.45, "formation_energy_in_r2scan_ev": 9.79, "correction_included_in_hse06_ev": 0.32, "bonds_of_the_added_H": "Al at 1.64, Mg at 2.12 Å", "shortest_new_or_shortened_unbridged_contacts_between_the_films_cations": ["Al11–Mg44 at 2.71 Å"], "other_minima": [{"uncorrected_energy_over_this_in_hse06_ev": 0.19, "unpaired_electrons": 0}], "unpaired_electrons_tried_in_either_method": [0, 2], "starts": {"HSE06": 2, "r²SCAN": 23}, "largest_force_ev_per_angstrom": 0.014, "relaxed_positions_of_atoms_that_moved_over_0.15_angstrom": {"Al4": [10.93, 7.52, 4.31], "Al10": [1.03, 5.34, 6.76], "Al11": [5.24, 0.68, 8.68], "Al17": [3.93, 3.72, 6.98], "Al29": [8.03, 2.35, 5.63], "Mg32": [6.8, 10.07, 6.86], "Mg33": [8.8, 10.03, 4.86], "Mg37": [7.49, 2.41, 2.83], "Mg39": [9.5, 1.03, 7.27], "Mg41": [8.64, 4.47, 0.5], "Mg43": [0.46, 5.81, 1.05], "Mg44": [6.44, 3.1, 8.53], "O46": [10.64, 10.78, 4.55], "O50": [1.44, 8.19, 4.72], "O52": [3.19, 3.36, 8.7], "O54": [5.09, 10.87, 7.29], "O60": [9.15, 8.45, 8.59], "O69": [9.12, 2.75, 4.18], "O70": [8.42, 11.34, 6.35], "O71": [6.74, 3.22, 4.91], "O72": [2.71, 2.31, 6.34], "O75": [3.69, 0.55, 9.61], "O77": [6.93, 10.02, 8.93], "O80": [0.95, 5.57, 4.98], "O83": [8.43, 2.89, 7.29], "O91": [4.48, 4.28, 5.21], "O97": [6.8, 7.11, 9.5], "O99": [0.55, 6.58, 7.79], "O102": [8.82, 5.3, 8.96], "O104": [10.85, 8.07, 2.19], "H105": [5.13, 2.6, 6.94]}}]}